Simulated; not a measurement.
{"formula": "VRhP", "space_group": "Pnma", "property": "magnetic ordering temperature, exchange couplings and magnons", "method": {"name": "r²SCAN linear response, with a classical Monte Carlo", "program": "The DFT code and UppASD 6.0.2"}, "notes": ["The spins are turned slightly, with all the electrons free to relax, and the energy is mapped on E = −Σ J e·e over pairs of unit vectors, so a positive J favours parallel spins.", "The Curie–Weiss temperature is much rougher than an ordering temperature, and can have the wrong sign where couplings compete.", "A coupling's neighbours are the number of such pairs that an atom of its first site has, on average.", "With the same couplings, quantum spins S would have mean-field and Curie–Weiss temperatures (S + 1)/S times as large as these classical ones.", "The remaining notes are on the crystal's structure and ground state.", "r²SCAN can choose the wrong magnetic order, or give one to a crystal that really has none."], "caution": "Some of these results are doubtful; see the notes after them.", "structure": {"cell": {"a": 6.113, "b": 3.723, "c": 6.997}, "sites": [["V", "4c", 0.0283, 0.25, 0.1699], ["Rh", "4c", 0.1456, 0.25, 0.5655], ["P", "4c", 0.257, 0.25, 0.8771]], "relaxed_in": "r²SCAN", "starting_structure": "a calculated one, made by putting other elements into a structure from the Materials Project or the Crystallography Open Database and relaxing it with the learned potential PET-OMat"}, "values": {"neel_temperature_K": 553, "mean_field_temperature_K": 785, "curie_weiss_temperature_K": -658, "model_keeps_the_order": true, "magnon_bandwidth_meV": 245, "fastest_magnon_speed_km_per_s": 73, "slowest_magnon_speed_km_per_s": 57, "mean_spins_with_what_they_induce_μB": {"V": 1.8}, "chief_couplings": [{"pair": "V–V", "distance_Å": 3.04, "neighbours": 2, "spins": "opposed", "J_meV": -54.9}, {"pair": "V–V", "distance_Å": 3.26, "neighbours": 2, "spins": "opposed", "J_meV": -24.8}, {"pair": "V–V", "distance_Å": 3.72, "neighbours": 2, "spins": "parallel", "J_meV": 4.5}, {"pair": "V–V", "distance_Å": 4.95, "neighbours": 4, "spins": "opposed", "J_meV": -1.7}, {"pair": "V–V", "distance_Å": 4.99, "neighbours": 2, "spins": "opposed", "J_meV": -6.6}, {"pair": "V–V", "distance_Å": 6.62, "neighbours": 2, "spins": "opposed", "J_meV": 3.1}, {"pair": "V–V", "distance_Å": 7.13, "neighbours": 2, "spins": "opposed", "J_meV": -2.4}, {"pair": "V–V", "distance_Å": 7.13, "neighbours": 4, "spins": "parallel", "J_meV": -1.5}]}, "ground_state": {"method": "r²SCAN", "program": "dft", "energy_above_hull_meV_per_atom": 0, "magnetic_order": "antiferromagnetic"}, "notes_on_the_results": {"notes": ["The state that began with all its spins parallel has moments of quite other sizes, and lies 86 meV per spin above this order in r²SCAN, which is far less than in the model. So its spins don't follow the model, and none of these values can be relied on.", "In this calculation it is an insulator, with a gap of 0.22 eV. That is judged on a k-mesh, between whose points so narrow a gap may close.", "All of one atom's couplings add up to: V +203 meV. In such a sum each counts as positive where it favours this order. The model fades them out between 7 and 14 Å, and each sum is of the faded ones, though the chief couplings are given whole. In the model, parallel spins lie 187 meV per spin above this order, with the structure held.", "In the model this order is stable against every small turn, so no spiral, canting or other order lies lower.", "The magnons are from linear spin-wave theory without anisotropy. The highest magnons lie above this calculation's gap of about 0.22 eV, though the theory assumes that they lie far below the electrons' own excitations. So their bandwidth may be far too high.", "The response is on a k-mesh of 250 points, with a smearing of 0.05 eV.", "The remaining notes are on the crystal's structure and ground state.", "Calculated moments can open a gap as narrow as this crystal's in one that is really a metal, as r²SCAN's do in TaSe₂, though a real gap may also be wider."]}, "run_times": {"this_property": ["r²SCAN single point (12 atoms, 90 k-points, spin-polarised, light settings): 8 s on 4 vCPUs (AMD EPYC).", "r²SCAN single point with exchange couplings (12 atoms, 250 k-points, spin-polarised): 6.6 min on 16 vCPUs (Intel Xeon).", "UppASD, classical Heisenberg Monte Carlo temperature scan with the model's ground state and spin waves (4 spins and 568 couplings per cell, supercells of some thousands of spins): 3.3 min on 2 vCPUs (AMD EPYC).", "Together these used 1.9 vCPU-hours."]}}